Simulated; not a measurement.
{"material": "amorphous Zn₇₅Sn₁₆Ge₉ oxide", "nominal_atomic_percent": {"Ge": 4.0, "O": 55.56, "Sn": 7.11, "Zn": 33.33}, "how_its_cells_were_made": "The learned potential PET-MAD-S 1.6 cooled 6 melts of about 99 atoms (starting temperature 2400 to 2600 K) at 53 to 58 K/ps, with its pressure corrected to DFT's, to 45% of their starting temperature, and then to 300 K in a few ps. VASP, in r²SCAN+rVV10 without spin, then relaxed each glass's atoms and volume at 0 K. Springs kept the hot anions from pairing. So fast a quench leaves more disorder than a real glass has, and the composition may really crystallise or unmix.", "cell": "Number 1 of 6. One cell's values scatter about the glass's.", "atoms_in_the_cell": {"Ge": 4, "O": 55, "Sn": 7, "Zn": 33}, "structure": {"method": "A learned potential's quench, last relaxed in r²SCAN+rVV10 by our DFT code.", "cubic_cell_side_angstrom": 10.691, "positions_angstrom": {"Ge": [[8.79, 0.5, 5.1], [9.03, 6.16, 9.48], [5.79, 4.58, 6.36], [10.1, 7.9, 1.37]], "O": [[7.71, 3.95, 0.8], [3.43, 3.14, 1.97], [7.55, 2.55, 8.79], [1.59, 6.17, 8.42], [5.09, 5.56, 2.9], [6.52, 8.3, 9.93], [8.57, 8.88, 1.92], [6.22, 6.23, 5.99], [3.17, 8.71, 10.5], [4.04, 9.7, 6.46], [2.98, 8.25, 2.8], [2.09, 1.39, 6.03], [5.37, 5.58, 0.13], [7.18, 3.6, 5.88], [1.44, 9.82, 8.06], [4.69, 3.7, 5.17], [9.19, 1.59, 0.85], [1.53, 9.06, 5.11], [5.32, 2.76, 10.28], [9.59, 1.46, 6.34], [0.46, 3.46, 1.68], [4.45, 10.62, 9.25], [4.3, 7.55, 8.12], [7.5, 5.67, 8.85], [7.96, 6.65, 3.3], [4.99, 1.75, 7.1], [0.12, 6.71, 2.49], [6.05, 8.51, 4.56], [9.58, 7.42, 8.37], [0.26, 9.41, 2.06], [9.66, 0.92, 3.58], [1.58, 0.63, 0.34], [2.3, 3.49, 9.86], [0.48, 8.06, 10.65], [1.9, 0.34, 3.24], [9.97, 3.99, 4.45], [4.17, 10.55, 1.61], [6.99, 0.01, 7.76], [9.45, 10.4, 9.21], [2.04, 5.21, 3.78], [4.9, 4.75, 7.86], [2.15, 4.07, 6.86], [6.68, 0.28, 10.66], [4.59, 0.44, 4.21], [5.54, 8.23, 1.7], [10.18, 4.86, 9.91], [7.11, 0.75, 4.88], [3.37, 6.79, 5.61], [8.85, 6.84, 0.43], [0.12, 2.16, 8.67], [0.26, 6.58, 5.22], [6.19, 2.53, 2.58], [9.23, 9.49, 5.02], [2.71, 5.82, 0.8], [10.25, 4.65, 7.17]], "Sn": [[5.86, 1.42, 8.86], [3.31, 9.28, 8.35], [2.84, 10.61, 4.99], [0.92, 4.08, 8.57], [1.97, 7.22, 4.3], [2.22, 9.84, 1.53], [5.2, 9.57, 0.16]], "Zn": [[8.77, 1.28, 8.14], [9.19, 10.68, 1.8], [5.74, 0.13, 6.17], [9.03, 3.56, 6.22], [4.91, 9.33, 3.25], [7.96, 8.48, 3.99], [4.24, 6.72, 1.52], [0.87, 0.94, 7.4], [0.24, 9.93, 3.94], [3.73, 4.3, 3.54], [6.21, 4.45, 1.82], [10.38, 2.62, 3.17], [5.72, 6.6, 9.14], [3.48, 2.73, 6.6], [3.23, 5.82, 7.33], [2.01, 6.94, 10.15], [2.01, 2.44, 0.83], [7.14, 1.97, 0.9], [9.59, 5.84, 3.86], [10.56, 0.98, 10.26], [4.96, 7.83, 6.13], [3.93, 4.19, 10.65], [6.75, 4.1, 9.72], [4.45, 1.6, 2.48], [1.33, 5.16, 1.92], [10.68, 8.94, 8.99], [6.3, 2.49, 4.49], [7.7, 9.62, 9.23], [0.95, 4.53, 5.38], [9.54, 3.62, 0.63], [6.2, 6.49, 4.1], [7.21, 7.46, 1.21], [0.05, 6.62, 7.09]]}}, "density": {"method": "The volume that VASP's r²SCAN+rVV10 gave after the learned potential's quench.", "known_error": "It was 4% from the measured density (root mean square) in 45 oxide glasses and dense films.", "g_per_cm3": 5.65}, "thermal_conductivity": {"method": "Calculated by the harmonic theory of Allen and Feldman, in r²SCAN+rVV10 without spin, by our plane-wave PAW DFT code. That relaxed the cell's atoms again at its volume, to 0.003 eV/Å, and found its force constants by perturbation theory, at 500 eV and Γ. They were interpolated to 4×4×4 wavevectors, with the long-ranged forces of the Born charges. A mode's diffusivity sums its couplings to the others by the heat flux, and we gave that sum's delta function a Gaussian's standard deviation of 0.97 meV, which is four spacings of the lower half of the modes. The modes have Bose–Einstein statistics, and the structure is frozen at every temperature. Anharmonicity, the long free paths of sound waves, any electrons' heat and a film's interfaces are left out.", "known_error": "It usually reads low, and it failed its check on films. For about 55 bulk oxide glasses at room temperature, it gave a median 0.8 of the measured value, and 0.65 to 1.1 for eight in ten. About a quarter of those were measured as diffusivities, which we multiplied by our own heat capacities. For 19 oxide and nitride films the median was 0.8 too, but that range was 0.5 to 1.6, and it predicted the changes between one laboratory's films no better than assuming none. In–Zn and In–Ga–Zn oxides read 0.45 to 0.75, and no oxide of Hf or Zr could be checked. Other temperatures are nearly unchecked, and the cold values can be much lower still, as Si₃N₄'s was at 100 K.", "at_300_k_w_per_m_k": 0.743, "along_x_y_and_z_at_300_k_w_per_m_k": [0.81, 0.726, 0.694], "by_temperature_w_per_m_k": {"100 K": 0.444, "150 K": 0.57, "200 K": 0.652, "250 K": 0.706, "300 K": 0.743, "400 K": 0.787, "500 K": 0.811, "600 K": 0.825}}, "dielectric_response": {"method": "Perturbation theory in r²SCAN+rVV10 by our DFT code, on a shifted 2×2×2 mesh, with the ions' part from the harmonic modes at Γ. One soft mode can dominate that part in a cell.", "known_error": "These weren't themselves checked against measurements. In 356 oxide cells both constants were a median 2% above those of a method in VASP, whose static constant erred by about 25% against measured oxides. That one was 1.6 to 1.8 times too high for five of nine films with much La or Zr, and only 0.4 to 0.6 of the four highest measured constants, those of Nb₂O₅, SrTa₂O₆, LaLuO₃ and a bismuth borate.", "electronic_dielectric_constant": 4.06, "static_dielectric_constant": 13.2, "mean_born_charges_e": {"Ge": 3.39, "O": -2.01, "Sn": 3.83, "Zn": 2.12}}, "run_times": ["r²SCAN+rVV10 relaxation, perturbation theory with a field and Allen–Feldman sums in our DFT code (99 atoms): 588 s on 16 vCPUs (AMD EPYC)."]}